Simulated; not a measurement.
{"material": "amorphous SiO₂/largely crystalline HfO₂ with an oxide layer of 75% W and 25% Ge", "family": "dipole layers between amorphous silica and largely crystalline hafnia", "design": {"dopant": "W", "codopant": "Ge", "share": 25}, "added_cations_1e14_per_cm2": {"Ge": 1.81, "W": 5.44}, "method": "Learned potentials made this structure. NEP89 quenched the two films, and PET-MAD relaxed them, and then, with every mass set to 25 u, melted the middle of the stack at 5000 K, held it at 3200 K for 4.5 ps, cooled it to 1400 K in 9 ps and then to 100 K, and relaxed it. r²SCAN at 500 eV (PAW, Γ point, dipole correction) then relaxed it for up to 12 steps, towards 0.12 eV/Å. Atoms tagged 0 stayed where the potentials put them, and those tagged 2 moved as one body. The undoped stacks' and crystalline oxides' values were calculated beforehand in the DFT code, with the same PAW files. A threshold shift is the vacuum step of a blank, which is the same stack with a layer of HfO₂, less this stack's.", "check_against_measurements": "This method missed its check: for six elements, differences between mean shifts were 0.32 V off, where 0.25 was allowed and predicting no change gives 0.44. That supports a large change's direction, and not its size. The other quantities are unchecked. No measured shift was compared for Ge. No measured shift was compared for W.", "limits": "There is no silicon channel, gate metal or fixed charge, and the layer was put at the interface by hand. The potentials have no explicit long-range electrostatics. PET-MAD's energies favour large dipoles more than r²SCAN's do, so it probably exaggerates differences between layers. The slab's free faces can set its gap. The melt's height is fixed by an assumed volume for each oxide, which the added thickness mostly repeats.", "note": "This is one small glass. Its step scatters from glass to glass by 0.6 to 1.2 V, depending on the layer, so only the mean of many is a prediction. A state's shares are as the DFT code divides it among the atoms, and another division would give other shares.", "zero_of_the_shifts": "The blank only adds HfO₂ to HfO₂, which should shift nothing, yet its vacuum step lies 0.26 ± 0.05 V from that of the stack with no layer, for an unknown cause. So the zero of these shifts is unsure by about that much, and those from the blank were mostly more negative than the measured ones.", "threshold_shift_of_all_cells_V": {"mean": -0.291, "standard_error": 0.09, "cells": 120, "mean_from_the_stack_with_no_layer": -0.028}, "r2SCAN": {"vacuum_step_hafnia_less_silica_eV": -0.952, "slab_gap_eV": 2.588, "highest_filled_state_shares": {"O": 0.95, "Si": 0.0, "Hf": 0.05, "W": 0.0, "Ge": 0.0}, "lowest_empty_state_shares": {"O": 0.38, "Si": 0.0, "Hf": 0.06, "W": 0.56, "Ge": 0.0}, "threshold_shift_V": -0.87, "largest_force_left_eV_per_angstrom": 0.448, "dopants": {"Ge": {"effective_coordination_number": 3.94, "oxygen_bond_angstrom": 1.762, "share_of_its_oxygens_on_Si": 0.12, "share_of_its_oxygens_on_Hf": 0.75}, "W": {"effective_coordination_number": 4.25, "oxygen_bond_angstrom": 1.813, "share_of_its_oxygens_on_Si": 0.12, "share_of_its_oxygens_on_Hf": 0.62}}, "Si_O_Si_bridges": 46, "oxygens_on_one_Si": 4, "O_O_bonds": 0}, "structure_from_the_learned_potentials": {"cell_angstrom": [10.5, 10.5, 30.0], "elements": "O O Si O O O O O O Si Si Si Si O O Si O Si O O O Si Si O O Si O O Si O O O O Si O Si Si O O Si O O O O O O O O Si O O O Si O O O O Si Si Si Si O Si Si O O O O O Si O O Hf O O Hf O Hf Hf O O O Hf Hf O O Hf O Hf O Hf O O O Hf O Hf O O O O O Hf O O O O O O O O O O O O O O O O Hf O O Hf Hf O O O Hf O O Hf Hf O O O Hf O O Hf Hf O Hf Hf Hf W O O O O W O Ge O O O O O O O O Ge O O O W W O O O O W O O W", "tags": "110010010100100011101110111010101001111001101001011001010110000100111010212121212121211122222212111112212222111211112111111211222211222212212122111111111111111111111111111111", "positions_angstrom": [[8.672, 3.013, 15.777], [4.32, 8.618, 9.626], [0.344, 5.976, 5.984], [9.718, 9.804, 5.172], [4.352, 2.111, 10.013], [4.152, 6.838, 7.67], [7.251, 0.693, 5.056], [8.98, 4.447, 10.767], [0.529, 8.757, 7.291], [6.813, 9.918, 11.152], [0.458, 9.596, 8.663], [3.5, 6.407, 6.243], [5.467, 5.501, 11.472], [6.832, 5.11, 6.534], [0.654, 3.058, 7.715], [5.507, 4.121, 6.402], [6.861, 10.268, 9.568], [9.553, 8.708, 11.026], [7.904, 5.785, 8.883], [6.113, 8.684, 7.676], [1.712, 2.562, 9.884], [5.438, 3.208, 9.453], [8.314, 5.889, 10.468], [4.323, 5.068, 5.786], [8.49, 5.577, 18.945], [1.872, 9.656, 11.216], [5.068, 4.712, 12.829], [5.189, 3.599, 7.91], [0.487, 2.096, 8.982], [5.562, 2.706, 5.53], [6.978, 6.036, 11.38], [8.28, 10.356, 7.26], [6.33, 0.72, 11.984], [6.818, 10.139, 7.943], [4.544, 0.043, 5.14], [2.929, 2.128, 10.829], [3.539, 4.269, 13.115], [5.766, 8.816, 11.665], [9.632, 9.213, 9.484], [5.759, 1.071, 5.693], [3.595, 9.379, 7.29], [4.378, 6.666, 11.398], [6.996, 2.813, 9.801], [9.48, 6.137, 6.913], [2.991, 3.278, 11.967], [8.721, 3.647, 7.264], [3.735, 7.748, 5.281], [1.723, 9.297, 9.634], [0.486, 8.895, 5.656], [9.576, 2.128, 9.781], [9.31, 7.095, 10.907], [1.92, 6.02, 6.461], [4.563, 8.34, 8.094], [8.296, 2.349, 12.096], [1.916, 9.595, 5.212], [5.136, 4.577, 10.218], [0.292, 7.362, 5.087], [4.361, 8.232, 11.174], [7.177, 1.616, 12.995], [8.717, 0.44, 5.788], [3.476, 9.358, 5.662], [0.119, 4.393, 5.505], [10.071, 3.192, 6.499], [8.433, 2.934, 10.585], [9.642, 1.796, 5.786], [0.574, 0.648, 8.287], [3.018, 8.746, 11.894], [2.472, 0.667, 11.384], [6.23, 2.619, 13.891], [8.234, 5.179, 7.401], [8.271, 9.448, 11.669], [5.866, 0.78, 7.29], [6.679, 5.84, 23.417], [8.922, 2.319, 19.021], [4.93, 6.953, 23.126], [6.791, 6.371, 19.503], [6.678, 4.467, 24.889], [4.93, 4.102, 20.84], [1.432, 3.176, 24.517], [6.294, 6.597, 17.329], [3.181, 4.467, 24.888], [5.318, 10.328, 19.033], [8.431, 8.426, 24.513], [9.986, 2.638, 17.326], [1.433, 9.682, 22.93], [10.039, 0.481, 21.294], [4.887, 4.977, 16.969], [10.354, 5.824, 21.255], [3.179, 5.84, 23.414], [3.18, 9.717, 24.889], [10.18, 0.593, 23.413], [10.18, 4.47, 24.89], [3.18, 2.026, 24.944], [6.68, 7.276, 24.942], [1.462, 9.928, 20.819], [1.432, 4.431, 22.933], [9.966, 6.802, 19.445], [10.469, 8.591, 20.49], [3.476, 7.707, 17.685], [4.835, 5.289, 19.05], [3.508, 3.524, 17.476], [8.428, 4.431, 22.934], [8.431, 3.176, 24.517], [8.069, 7.696, 20.217], [10.18, 2.028, 24.941], [3.179, 7.276, 24.94], [4.93, 1.705, 23.126], [10.18, 7.279, 24.941], [3.276, 0.814, 18.147], [3.111, 3.066, 20.133], [9.673, 0.705, 16.771], [8.429, 9.681, 22.929], [10.173, 8.923, 14.998], [0.876, 3.368, 18.846], [2.846, 8.587, 20.363], [3.238, 0.371, 21.323], [8.43, 6.956, 23.125], [6.003, 2.699, 20.025], [6.433, 5.412, 21.199], [6.794, 1.076, 19.15], [3.209, 5.506, 21.221], [6.692, 0.076, 21.209], [3.328, 9.377, 16.567], [6.68, 0.59, 23.416], [8.06, 8.961, 16.642], [0.034, 3.103, 21.311], [10.18, 9.719, 24.883], [1.431, 8.426, 24.513], [4.93, 9.678, 22.932], [1.432, 1.708, 23.126], [8.568, 9.473, 20.836], [1.31, 4.563, 20.766], [4.931, 4.429, 22.931], [6.681, 2.026, 24.942], [6.681, 9.717, 24.888], [4.931, 8.424, 24.515], [1.468, 6.06, 19.264], [8.43, 1.707, 23.125], [3.18, 0.591, 23.417], [3.349, 6.897, 19.462], [1.43, 6.956, 23.124], [4.799, 9.596, 20.756], [10.179, 5.842, 23.417], [4.931, 3.175, 24.515], [10.112, 9.399, 16.625], [1.34, 1.198, 13.884], [1.419, 2.12, 16.76], [3.463, 3.321, 14.453], [1.394, 9.694, 16.955], [0.087, 5.156, 15.311], [1.322, 6.488, 15.538], [2.845, 6.744, 14.67], [6.134, 3.747, 16.168], [0.402, 9.224, 11.805], [3.434, 0.779, 15.532], [3.056, 8.434, 14.823], [10.049, 4.716, 16.96], [2.614, 5.619, 13.319], [4.145, 5.94, 15.505], [7.75, 0.895, 14.365], [10.204, 1.913, 20.172], [0.86, 3.654, 14.738], [5.357, 9.282, 16.169], [8.361, 10.363, 19.16], [7.091, 2.256, 15.58], [2.55, 2.358, 18.514], [6.713, 1.306, 17.043], [5.23, 7.727, 20.116], [6.825, 7.466, 14.564], [9.297, 5.647, 14.302], [2.259, 2.022, 15.04], [10.082, 7.928, 17.765], [1.114, 1.003, 19.466], [6.638, 8.044, 16.151]]}, "structure_after_r2SCAN": {"cell_angstrom": [10.5, 10.5, 30.0], "elements": "O O Si O O O O O O Si Si Si Si O O Si O Si O O O Si Si O O Si O O Si O O O O Si O Si Si O O Si O O O O O O O O Si O O O Si O O O O Si Si Si Si O Si Si O O O O O Si O O Hf O O Hf O Hf Hf O O O Hf Hf O O Hf O Hf O Hf O O O Hf O Hf O O O O O Hf O O O O O O O O O O O O O O O O Hf O O Hf Hf O O O Hf O O Hf Hf O O O Hf O O Hf Hf O Hf Hf Hf W O O O O W O Ge O O O O O O O O Ge O O O W W O O O O W O O W", "tags": "110010010100100011101110111010101001111001101001011001010110000100111010212121212121211122222212111112212222111211112111111211222211222212212122111111111111111111111111111111", "positions_angstrom": [[9.717, 2.03, 15.856], [4.344, 8.38, 9.665], [0.344, 5.976, 5.984], [9.718, 9.804, 5.172], [4.35, 2.138, 10.002], [4.152, 6.838, 7.67], [7.251, 0.693, 5.056], [9.037, 4.453, 10.77], [0.529, 8.757, 7.291], [6.775, 9.99, 11.184], [0.458, 9.596, 8.663], [3.5, 6.407, 6.243], [5.521, 5.424, 11.506], [6.832, 5.11, 6.534], [0.654, 3.058, 7.715], [5.507, 4.121, 6.402], [6.804, 10.318, 9.582], [9.524, 8.716, 10.992], [7.914, 5.773, 8.881], [6.113, 8.684, 7.676], [1.683, 2.547, 9.942], [5.412, 3.278, 9.476], [8.351, 5.879, 10.455], [4.323, 5.068, 5.786], [9.639, 4.821, 19.202], [1.858, 9.586, 11.202], [5.362, 4.338, 12.702], [5.189, 3.599, 7.91], [0.484, 2.096, 8.982], [5.562, 2.706, 5.53], [7.008, 6.006, 11.351], [8.28, 10.356, 7.26], [6.469, 0.789, 12.123], [6.818, 10.139, 7.943], [4.544, 0.043, 5.14], [2.934, 2.061, 10.825], [3.959, 3.728, 13.234], [5.649, 8.977, 11.703], [9.61, 9.238, 9.459], [5.759, 1.071, 5.693], [3.595, 9.379, 7.29], [4.509, 6.639, 11.786], [6.963, 2.915, 9.917], [9.48, 6.137, 6.913], [3.048, 3.097, 12.062], [8.721, 3.647, 7.264], [3.735, 7.748, 5.281], [1.708, 9.228, 9.62], [0.486, 8.895, 5.656], [9.533, 2.146, 9.692], [9.328, 7.101, 10.871], [1.92, 6.02, 6.461], [4.563, 8.34, 8.094], [8.501, 2.29, 12.085], [1.916, 9.595, 5.212], [5.033, 4.689, 10.166], [0.292, 7.362, 5.087], [4.354, 8.15, 11.258], [7.522, 1.513, 13.102], [8.717, 0.44, 5.788], [3.476, 9.358, 5.662], [0.119, 4.393, 5.505], [10.071, 3.192, 6.499], [8.464, 2.948, 10.6], [9.642, 1.796, 5.786], [0.574, 0.648, 8.287], [2.949, 8.62, 11.878], [2.509, 0.577, 11.32], [6.989, 2.472, 14.316], [8.234, 5.179, 7.401], [8.215, 9.401, 11.63], [5.866, 0.78, 7.29], [7.835, 5.035, 23.658], [10.065, 1.461, 19.186], [6.086, 6.148, 23.367], [7.949, 5.614, 19.765], [7.834, 3.662, 25.13], [6.09, 3.315, 21.064], [2.588, 2.371, 24.758], [7.443, 5.916, 17.573], [4.337, 3.662, 25.129], [6.392, 9.508, 19.245], [9.587, 7.621, 24.754], [11.055, 1.795, 17.441], [2.589, 8.876, 23.171], [11.171, -0.264, 21.491], [6.021, 4.33, 17.226], [11.512, 5.033, 21.517], [4.335, 5.035, 23.656], [4.336, 8.912, 25.13], [11.336, -0.212, 23.654], [11.336, 3.664, 25.131], [4.337, 1.221, 25.185], [7.837, 6.471, 25.183], [2.611, 9.182, 21.051], [2.588, 3.626, 23.174], [11.107, 6.033, 19.745], [11.612, 7.853, 20.711], [4.694, 6.938, 17.939], [5.984, 4.534, 19.301], [4.572, 2.888, 17.643], [9.585, 3.626, 23.175], [9.587, 2.371, 24.758], [9.222, 6.902, 20.554], [11.336, 1.223, 25.182], [4.336, 6.471, 25.181], [6.086, 0.9, 23.368], [11.336, 6.474, 25.182], [4.464, 0.162, 18.249], [4.22, 2.353, 20.281], [10.823, -0.16, 16.965], [9.585, 8.876, 23.17], [11.613, 8.054, 15.288], [1.961, 2.581, 18.976], [3.977, 7.845, 20.56], [4.391, -0.404, 21.569], [9.586, 6.15, 23.366], [7.097, 1.886, 20.208], [7.602, 4.594, 21.424], [7.863, 0.268, 19.284], [4.37, 4.722, 21.473], [7.826, -0.704, 21.425], [4.519, 8.724, 16.966], [7.836, -0.215, 23.658], [9.289, 8.132, 16.588], [1.212, 2.32, 21.499], [11.336, 8.914, 25.124], [2.588, 7.621, 24.754], [6.086, 8.873, 23.173], [2.588, 0.903, 23.367], [9.7, 8.729, 21.047], [2.478, 3.795, 21.018], [6.087, 3.624, 23.172], [7.837, 1.221, 25.184], [7.837, 8.912, 25.129], [6.087, 7.619, 24.756], [2.615, 5.284, 19.53], [9.586, 0.902, 23.366], [4.336, -0.215, 23.658], [4.5, 6.131, 19.721], [2.586, 6.151, 23.366], [5.944, 8.813, 21.012], [11.335, 5.036, 23.658], [6.087, 2.37, 24.756], [11.33, 8.546, 16.888], [2.243, 0.255, 14.121], [2.515, 1.316, 16.923], [4.273, 2.474, 14.263], [2.563, 8.856, 17.426], [1.276, 4.399, 15.562], [2.503, 5.6, 16.312], [3.82, 6.054, 15.23], [7.397, 3.098, 16.695], [0.358, 9.254, 11.783], [4.476, 0.024, 15.651], [4.074, 7.74, 15.253], [10.962, 3.871, 17.056], [3.124, 4.973, 13.944], [5.244, 5.141, 15.667], [8.231, 0.493, 14.216], [11.38, 1.153, 20.333], [1.825, 2.766, 14.987], [6.506, 8.543, 16.414], [9.373, 9.483, 19.316], [8.024, 1.599, 15.758], [3.657, 1.673, 18.654], [7.707, 0.538, 17.173], [6.363, 6.943, 20.414], [7.748, 6.65, 14.74], [10.608, 5.092, 14.525], [3.227, 1.186, 15.132], [11.134, 7.109, 18.031], [2.313, 0.251, 19.681], [7.772, 7.291, 16.311]]}, "run_times": ["melt and quench of 2 cells with the learned potential PET-MAD, 64 runs (174 atoms): 2,269 to 6,109 s each on 4 vCPUs (AMD EPYC, Intel Xeon).", "r²SCAN relaxation, 127 runs (174 atoms): 127 to 1,361 s each on 16 vCPUs (AMD EPYC, Intel Xeon).", "HSE06 single point, 4 runs (174 atoms): 421 to 807 s each on 16 vCPUs (AMD EPYC, Intel Xeon)."]}